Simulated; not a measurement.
{"material": "amorphous In₆₅Sn₁₅Zn₁₄Si₆ oxide", "family": "amorphous oxide semiconductors", "design": {"base": "In", "second": "Sn", "second_percent": 15, "third": "Zn", "third_percent": 14, "fourth": "Si", "fourth_percent": 6}, "nominal_atomic_percent": {"In": 25.64, "O": 60.55, "Si": 2.37, "Sn": 5.92, "Zn": 5.52}, "method": "One cell of this glass, which learned potentials quenched from the melt and DFT then relaxed. One cell's values scatter about the glass's. Springs kept the hot anions from pairing. So fast a quench leaves more disorder than a real glass has, and the composition may really crystallise or unmix. VASP then calculated the cells in r²SCAN+rVV10 at one k-point, without spin. A cell counts as relaxed if no force is over 0.15 eV/Å. A learned potential proposes how the ions follow a strain or a field, and directions in which it slides are pinned. That can leave one cell's modulus a fifth too high. The moduli are Voigt's averages, an upper bound. Neighbours are counted within 1.32 times the cation's usual distance to its three nearest anions, and their means are over the cations. The mean bond length averages each kind of bond's median. The formation energy is from the elements' crystals and molecules, whose runs had their own cutoff and k-meshes, with no correction. The electrons' responses are plain r²SCAN's. The spectrum is of independent electrons on a finer mesh, with the empty bands raised by HSE06's shift. Tauc's line is fitted where α is 30,000 to 200,000 per cm, and no gap is given where it ends well below the cells' lowest transitions. The index is at 633 nm, from ε∞ in a finite field, with that spectrum's dispersion.", "check_against_measurements": {"summary": "Against measurements on dense films and bulk glasses of oxides and oxynitrides, this method's mean error, and its root-mean-square error in a change, were: density 1% low and 5% (45 cases); Young's modulus 18% low and 21% (29 cases); index 1% high and 3% (34 cases); dielectric constant κ 3% low and 37% (76 cases); Tauc gap 13% low and 23% (31 cases, and 1 with no value). Over amorphous materials of all sorts, they were 1% high and 2% for 50 bond lengths, and 1% high and 13% for 53 coordination numbers. No formation energy or thermal conductivity was compared.", "properties": {"density": {"bar": "met", "least_change_taken_as_resolved": "12%"}, "Young's modulus": {"bar": "missed, with an error in a change of 21% (23% among films), against a bar of 11% and 64% for predicting no change", "least_change_taken_as_resolved": "26%"}, "refractive index": {"bar": "missed, with an error in a change of 4.1% among films, against a bar of 3.5% and 19% for predicting no change", "least_change_taken_as_resolved": "7%"}, "dielectric constant κ": {"bar": "missed, with an error in a change of 37% (45% among films), against a bar of 15% and 90% for predicting no change", "least_change_taken_as_resolved": "57%"}, "mean bond length": {"bar": "missed, with an error in a change of 2.7% among films, against a bar of 2% and 22% for predicting no change", "least_change_taken_as_resolved": "4%"}, "mean coordination number": {"bar": "missed, with an error in a change of 13% (15% among films), against a bar of 10% and 69% for predicting no change", "least_change_taken_as_resolved": "17%"}}}, "atoms_in_the_cell": {"In": 26, "O": 61, "Si": 2, "Sn": 6, "Zn": 6}, "density_g_per_cm3": 6.556, "youngs_modulus_gpa": 99.2, "mean_coordination": 5.525, "mean_bond_length_angstrom": 2.112, "formation_energy_ev_per_atom": -1.821, "bulk_modulus_gpa": 97.872, "shear_modulus_gpa": 37.263, "failures": [], "structure_from_the_learned_potential": {"cubic_cell_side_angstrom": 10.96, "positions_angstrom": {"In": [[5.582, 6.915, 1.472], [9.61, 3.305, 0.846], [6.403, 6.037, 4.467], [2.96, 7.903, 6.578], [3.359, 9.782, 9.143], [0.636, 5.295, 7.179], [7.874, 3.745, 6.042], [10.238, 8.691, 1.282], [5.528, 1.81, 8.476], [9.736, 0.532, 3.23], [10.353, 1.724, 8.647], [3.232, 5.921, 3.848], [4.925, 2.976, 4.531], [1.034, 4.999, 0.956], [4.592, 0.802, 1.13], [0.354, 8.806, 9.275], [2.965, 8.861, 1.194], [10.043, 5.416, 4.077], [8.318, 8.695, 4.222], [8.536, 6.346, 10.419], [1.504, 3.057, 3.617], [3.614, 6.47, 9.398], [10.958, 10.187, 6.428], [4.366, 4.031, 1.214], [2.957, 1.484, 6.676], [4.589, 8.982, 3.972]], "O": [[0.257, 10.241, 4.246], [0.67, 2.917, 0.245], [2.742, 1.62, 4.578], [3.03, 10.739, 0.112], [3.754, 7.521, 2.581], [7.026, 4.794, 10.485], [8.667, 1.786, 1.845], [1.663, 9.363, 7.657], [0.691, 3.772, 5.604], [10.907, 4.176, 2.661], [0.275, 10.192, 0.087], [2.568, 4.502, 2.334], [9.977, 5.273, 0.464], [5.255, 5.434, 8.457], [6.901, 3.418, 8.08], [7.088, 2.113, 4.665], [5.121, 8.88, 0.545], [8.833, 9.775, 2.338], [9.91, 7.886, 10.444], [9.432, 2.471, 6.757], [8.082, 4.745, 4.11], [5.293, 5.298, 2.862], [10.115, 8.378, 5.737], [3.981, 0.396, 8.118], [7.909, 10.301, 10.64], [3.512, 3.101, 8.018], [3.613, 10.382, 2.685], [0.516, 3.585, 8.354], [4.437, 5.804, 0.217], [0.749, 1.249, 6.596], [7.977, 5.808, 8.382], [10.447, 2.061, 4.345], [7.468, 7.37, 5.665], [2.424, 8.985, 4.895], [9.624, 5.407, 6.201], [4.411, 8.219, 8.105], [5.823, 1.6, 10.54], [2.626, 6.02, 7.434], [7.523, 7.487, 0.87], [3.335, 4.215, 5.043], [8.455, 10.666, 4.957], [10.062, 10.529, 8.281], [7.098, 0.512, 7.748], [5.654, 9.754, 5.622], [3.261, 2.504, 0.199], [9.036, 2.272, 10.076], [6.483, 8.28, 3.14], [9.829, 7.419, 3.276], [7.779, 8.472, 7.988], [5.062, 1.665, 6.172], [6.322, 0.109, 2.131], [1.189, 6.349, 4.634], [5.111, 2.506, 2.463], [1.4, 1.245, 9.336], [0.983, 1.111, 2.338], [5.896, 4.485, 5.777], [10.744, 7.046, 8.067], [2.403, 8.158, 10.156], [4.509, 7.111, 5.217], [1.131, 8.296, 2.139], [2.088, 5.12, 10.128]], "Si": [[10.787, 2.426, 5.862], [6.714, 4.832, 8.888]], "Sn": [[6.745, 0.454, 5.804], [1.324, 0.917, 0.382], [0.646, 8.199, 4.113], [8.974, 7.135, 7.09], [6.998, 9.435, 1.205], [2.119, 3.192, 9.524]], "Zn": [[2.068, 0.014, 3.688], [6.088, 8.398, 7.037], [7.668, 1.227, 10.837], [8.164, 10.153, 8.758], [4.176, 4.723, 6.872], [6.991, 1.861, 2.731]]}}, "structure_relaxed_by_dft": {"cubic_cell_side_angstrom": 10.907, "positions_angstrom": {"In": [[5.648, 6.866, 1.378], [9.262, 3.666, 0.425], [6.321, 5.796, 4.523], [3.197, 8.008, 6.557], [3.945, 9.576, 9.494], [0.846, 5.288, 6.764], [7.598, 3.408, 6.027], [10.203, 8.746, 1.273], [5.433, 1.905, 8.652], [9.988, 0.739, 2.556], [10.336, 1.738, 8.518], [3.262, 5.9, 3.748], [4.549, 2.566, 4.762], [0.981, 5.133, 0.906], [4.491, 0.813, 1.27], [0.619, 8.802, 8.825], [2.824, 8.831, 1.259], [9.868, 5.239, 3.934], [8.242, 8.563, 4.119], [8.662, 6.744, 10.064], [1.645, 3.224, 3.523], [3.689, 6.393, 9.339], [10.146, 10.446, 5.943], [4.435, 3.924, 1.199], [2.719, 0.796, 7.052], [4.586, 8.879, 3.926]], "O": [[0.215, 10.098, 3.944], [0.507, 3.087, 0.063], [2.717, 1.376, 4.973], [2.862, 10.708, 0.283], [3.824, 7.472, 2.439], [7.371, 4.783, 10.445], [8.509, 2.113, 1.723], [2.124, 9.585, 7.557], [0.398, 3.603, 5.18], [10.805, 4.154, 2.502], [10.834, 10.8, 0.793], [2.594, 4.639, 2.152], [9.958, 5.613, 0.33], [5.532, 5.532, 8.421], [6.892, 3.348, 8.09], [6.788, 1.801, 4.793], [5.066, 8.99, 0.39], [8.754, 9.79, 2.375], [10.059, 8.322, 10.222], [9.315, 2.511, 6.739], [7.944, 4.466, 4.205], [5.387, 5.282, 2.75], [10.106, 8.361, 5.657], [3.976, 0.46, 8.684], [7.773, 10.412, 10.595], [3.636, 3.178, 8.15], [3.591, 10.314, 2.76], [0.635, 3.637, 8.025], [4.647, 5.647, 0.101], [0.547, 1.182, 6.501], [8.231, 5.631, 8.248], [9.838, 1.479, 4.47], [7.428, 7.223, 5.658], [2.447, 8.813, 4.778], [9.768, 5.463, 5.993], [4.605, 8.065, 8.178], [5.714, 1.999, 10.784], [2.795, 6.04, 7.312], [7.52, 7.593, 0.682], [3.117, 4.102, 4.814], [8.118, 10.198, 5.41], [10.084, 10.424, 8.102], [6.98, 0.405, 7.957], [5.34, 9.489, 5.813], [3.08, 2.517, 0.23], [8.925, 2.266, 9.849], [6.442, 8.298, 3.002], [9.724, 7.298, 3.237], [7.93, 8.219, 8.164], [4.875, 1.426, 6.496], [6.275, 0.176, 2.161], [1.249, 6.238, 4.624], [4.914, 2.448, 2.644], [1.381, 1.307, 9.234], [1.269, 1.458, 2.481], [5.651, 4.225, 5.735], [10.898, 7.007, 7.913], [2.454, 8.152, 10.088], [4.552, 6.967, 5.114], [1.074, 7.996, 2.056], [2.099, 5.209, 10.046]], "Si": [[10.536, 2.29, 5.674], [6.925, 4.793, 8.863]], "Sn": [[6.461, 0.226, 6.065], [1.401, 1.223, 0.425], [0.629, 8.079, 4.106], [9.097, 7.05, 6.953], [6.973, 9.492, 1.218], [2.064, 3.318, 9.389]], "Zn": [[2.055, 10.897, 3.83], [6.236, 8.077, 7.107], [7.561, 1.383, 10.861], [8.269, 10.05, 8.797], [4.253, 4.673, 6.993], [6.959, 1.918, 2.866]]}}, "run_times": ["melt and quench on the learned potential PET-MAD-S 1.6 (with VASP's single points, to correct its pressure), 6 runs (101 to 102 atoms): 2,568 to 5,494 s each on 16 vCPUs (AMD EPYC, Intel Xeon).", "r²SCAN+rVV10 relaxation in VASP, 6 runs (101 to 102 atoms): 670 to 10,534 s each on 16 vCPUs (AMD EPYC, Intel Xeon).", "r²SCAN response to a field in VASP, 4 runs (101 to 102 atoms): 1,473 to 3,420 s each on 16 vCPUs (AMD EPYC, Intel Xeon).", "r²SCAN+rVV10 force constants in VASP, 4 runs (101 to 102 atoms): 1,889 to 2,596 s each on 16 vCPUs (AMD EPYC).", "r²SCAN+rVV10 elastic constants in VASP, 6 runs (101 to 102 atoms): 2,076 to 4,908 s each on 16 vCPUs (AMD EPYC, Intel Xeon).", "HSE06 levels in VASP, 4 runs (101 to 102 atoms): 153 to 302 s each on 16 vCPUs (AMD EPYC, Intel Xeon).", "r²SCAN optical spectrum in VASP, 4 runs (101 to 102 atoms): 1,547 to 2,146 s each on 16 vCPUs (AMD EPYC)."]}